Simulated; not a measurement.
{"formula": "Cs6OBr4", "space_group": "R-3c", "property": "effective masses", "method": {"name": "r²SCAN+rVV10 without spin–orbit coupling or phonons, as the bare bands' conductivity masses, averaged over each edge's carriers at 300 K", "program": "The DFT code and BoltzTraP2 26.3.1", "known_error": "We have no test on bands as narrow as its holes', whose masses depend strongly on the functional, and whose real carriers often hop as small polarons, while in our tests the electrons' masses of 12 semiconductors were 8% off HSE06's."}, "notes": ["A carrier's mass is the harmonic mean over directions.", "The distance to the next band is the least at one k-point, among the states within 0.1 eV of the edge.", "A density-of-states mass gives the effective density of states at 300 K, and can lie under the conductivity mass where a band isn't parabolic.", "Values are capped at 50 mₑ. A heavier mass is only rough, and the interpolation's noise can make it far too light.", "The remaining notes are on the crystal's structure and ground state.", "The gap in r²SCAN+rVV10 is typically 20 to 30% too narrow, by our tests."], "values": {"electron_mass_mₑ": 0.4, "electron_masses_by_direction_mₑ": {"in the ab plane": 0.39, "along c": 0.41}, "electron_density_of_states_mass_mₑ": 0.39, "effective_density_of_conduction_states_at_300_K_per_cm3": 6.1e+18, "conduction_bottom_at": "Γ", "distance_to_the_next_conduction_band_eV": 0.89, "hole_mass_mₑ": "over 50", "hole_masses_by_direction_mₑ": {"in the ab plane": "over 50", "along c": 47}, "hole_density_of_states_mass_mₑ": 24, "effective_density_of_valence_states_at_300_K_per_cm3": 2.9e+21, "valence_top_at": "Γ", "distance_to_the_next_valence_band_eV": 0.0}, "structure": {"cell": {"a": 13.503, "c": 17.345}, "sites": [["Cs", "36f", 0.0284, 0.1851, 0.4041], ["O", "6b", 0, 0, 0], ["Br", "6a", 0, 0, 0.25], ["Br", "18e", 0.3761, 0, 0.25]], "relaxed_in": "r²SCAN+rVV10", "starting_structure": "a calculated one from the Materials Project"}, "ground_state": {"method": "r²SCAN+rVV10", "program": "dft", "energy_above_hull_meV_per_atom": 12, "magnetic_order": "none"}, "notes_on_the_results": {"notes": ["Holes, whose edge lies at Γ: 58 mₑ in the ab plane and 46.9 along c, with a harmonic mean of 54. Their density-of-states mass, with all bands and valleys, is 23.8 mₑ. At the edge's own wavevector, the next band lies 0.01 eV lower. Among the states within 0.1 eV of the edge, that vertical distance falls to zero."]}, "run_times": {"this_property": ["r²SCAN+rVV10 single point with band energies, 6 runs (22 atoms, 3×3×3 k-mesh): from 20 s (bands at 12 k-points) to 2.3 min (bands at 320 k-points) on 16 vCPUs (Intel Xeon), summing to 6.3 min.", "BoltzTraP2, band interpolation and Boltzmann transport (22 atoms, 7 bands, 109 irreducible k-points): 4 s on 4 vCPUs (AMD EPYC).", "Together these used 1.7 vCPU-hours."]}}